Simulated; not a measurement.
{"formula": "Cs2NaInBi2", "space_group": "Ibam", "property": "refractive index and optical absorption", "method": {"name": "r²SCAN with spin–orbit coupling, by independent particles, with the shift that would give HSE06's gap without the coupling, and without excitons, local fields or phonons", "program": "dft", "known_error": "In our tests it missed 15 measured gaps of compounds of Tl, Pb or Bi by 0.4 eV on average, mostly too low, and eight refractive indices were 4% too high."}, "notes": ["Each transition is smeared by 0.1 eV, which limits how well an onset is placed.", "The remaining notes are on the crystal's structure and ground state.", "The ground state's two gaps alone don't show whether spin–orbit coupling has inverted the bands.", "Without spin–orbit coupling, the gap in r²SCAN+rVV10 of a compound of Pb, Bi or Po can be far wider than the real one, as it is in PbTe and Bi₂Te₃.", "With spin–orbit coupling a gap in r²SCAN+rVV10 is usually too narrow, unless the bands are inverted, so it needn't be nearer the real one than the gap without."], "caution": "Some of these results are doubtful; see the notes after them.", "values": {"refractive_index_at_long_wavelengths": 3.37, "electronic_permittivity": 11.4, "refractive_index_at_589_nm": 3.14, "refractive_index_at_589_nm_by_polarisation": {"along a": 2.96, "along b": 3.13, "along c": 3.36}, "birefringence_at_long_wavelengths": 0.559, "birefringence_at_589_nm": 0.402, "abbe_number": null, "onset_of_direct_absorption_at_1_per_μm_eV": 0.56, "onset_above_band_gap_eV": 0.26, "onset_of_direct_absorption_at_10_per_μm_eV": 1.37, "direct_absorption_at_589_nm_per_μm": 21, "efficiency_of_an_ideal_solar_cell_0.5_μm_thick_by_direct_absorption_percent": 4.3}, "structure": {"cell": {"a": 7.504, "b": 17.389, "c": 7.456}, "sites": [["Cs", "8j", 0.2362, 0.17, 0], ["Na", "4a", 0, 0, 0.25], ["In", "4b", 0.5, 0, 0.25], ["Bi", "8j", 0.2207, 0.4041, 0]], "relaxed_in": "r²SCAN+rVV10", "starting_structure": "a calculated one from the Alexandria database"}, "ground_state": {"method": "r²SCAN+rVV10", "program": "dft", "energy_above_hull_meV_per_atom": 0, "magnetic_order": "none"}, "notes_on_the_results": {"notes": ["Every transition is moved up by 0.08 eV, which without the coupling would make the least direct gap 0.88 eV, as in HSE06. The coupling narrows r²SCAN's least direct gap by 0.48 eV, to 0.32 eV, which the shift makes 0.40 eV. It narrows r²SCAN's band gap by 0.49 eV, and the same change turns the 0.78 eV in HSE06 into 0.29 eV.", "Some polarisation reaches 1 per μm at 0.40 eV, and at 0.84 eV all of them do, a spread of 0.44 eV. By axis, it is first reached at 0.40 eV along a, 0.84 eV along b and 0.40 eV along c. In between, the strongest absorption falls back to 1.2 per μm, at 0.50 eV.", "Up to 7 eV, the mean ε₂, smoothed by 0.1 eV, has peaks of 8.8 at 1.7 eV and 13 at 2.9 eV.", "Light of 589 nm lies above the direct gap, so the index there is the real part of a complex one, which we haven't tested and which can change fast with the wavelength. The mean index rises by 0.4835 from 656 to 486 nm, for an Abbe number of 4.4, which doesn't count, since the crystal absorbs at or near those wavelengths.", "Sunlight (AM1.5G) offers 69.0 mA/cm² above the band gap of 0.29 eV, of which a film 500 nm thick on a mirror, with no reflection at its front, absorbs 63.4 by direct transitions. With only the radiative loss of a perfect absorber with that gap, a film's efficiency would be 4.3%.", "Without the coupling, by the same functional and shift, absorption would reach 1 per μm at 1.03 eV, which is 0.25 eV above its band gap of 0.78 eV; the spread between polarisations would be 0.29 eV; at 589 nm the absorption would be 26 per μm and the index 3.57; a film's efficiency would be 22.0%.", "HSE06's own gap with the coupling is 0.19 eV, where this spectrum takes 0.29."]}, "run_times": {"this_property": ["r²SCAN single point, 2 runs (12 atoms): 12 s (3×3×3 k-mesh) and 20 s (75 k-points) on 4 vCPUs (Intel Xeon).", "r²SCAN single point with band energies (12 atoms, 48 k-points, bands at 77 k-points): 26 s on 16 vCPUs (Intel Xeon).", "r²SCAN single point with band energies (12 atoms, 48 k-points, bands at 16 k-points): 26 s on 4 vCPUs (Intel Xeon).", "HSE06 single point with band energies (12 atoms, 32 k-points, bands at 5 k-points): 23 s on 32 vCPUs (Intel Xeon).", "r²SCAN+SOC single point with band energies (12 atoms, 32 k-points, with a search for the band edges over many further k-points): 45 s on 16 vCPUs (Intel Xeon).", "r²SCAN+SOC ground state and band symmetries (12 atoms, 4×4×4 k-mesh): 2.1 min on 16 vCPUs (Intel Xeon).", "r²SCAN+SOC single point with independent-particle optics (12 atoms, 128 k-points, 1,024-point k-mesh for the optics, 302 bands): 14 min on 16 vCPUs (Intel Xeon).", "r²SCAN single point with independent-particle optics (12 atoms, 128 k-points, 1,024-point k-mesh for the optics, 151 bands): 1.9 min on 16 vCPUs (Intel Xeon).", "r²SCAN single point with independent-particle optics (12 atoms, 64 k-points, 151 bands, k·p interpolation between the k-points): 3.0 min on 4 vCPUs (Intel Xeon).", "Together these used 5.5 vCPU-hours."]}}